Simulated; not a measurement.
{"property": "segregation of a dopant, solute or vacancy to a planar fault", "host": "Zr", "host_structure": "hcp", "fault": "I2 stacking fault on (0 0 0 1)", "guest": "Sn on a site of Zr", "series": ["Guests on sites of Zr at the I2 stacking fault on (0 0 0 1) in hcp Zr"], "definition": "A segregation energy is that of the cell with the guest at a site, less that with it at the reference, 11.6 Å from the fault's middle. A negative one means that the fault binds the guest.", "method": "r²SCAN, with plane waves and PAW, in a fixed periodic cell of 120 sites, in which the faults lie 26 Å apart and the guest 11.2 Å from its images. The learned potential PET-MAD, which knows no charge, relaxed 12 starts, with the guest or its neighbours pushed off each site. r²SCAN relaxed every atom, from each ideal site, keeping each start's symmetry. The plane waves faded out smoothly about a cutoff of 300 eV, with Gaussian smearing of 0.2 eV, and energies are taken to zero width. It was relaxed on 3×3×1 k-points, and its energy is on 6×6×2. The DFT code's search for lower electronic states ran on each final structure, on the coarser mesh, and included magnetic ones. PBEsol and RPBE repeated the main sites as single points on r²SCAN's structures, at 300 and 300 eV. The structures were scaled by 0.986 for PBEsol and 1.007 for RPBE, which brings the pure host to that functional's own volume. There is no spin–orbit coupling, and no vibration or temperature. Neighbours are listed out to 3.89 Å, or to 1.22 times the nearest one's distance if that is more.", "known_errors": "No segregation energy has been checked directly. The changes that they imply in an intrinsic fault's energy missed their check against four measured alloys of Cu and Ag, with 5 to 10% of solute: all fell, as measured, but the median error was 75% (8 mJ/m²), and the three of Cu fell too far. Wider or longer cells, or denser k-meshes, moved the energies of ten substitutional solutes in nonmagnetic elemental metals by 0.005 eV (5%) on average, and at most by 0.02. Larger cells weren't tried in compounds. A search with three times the starts and no symmetry changed one of 13 cases drawn at random, none of them an interstitial, by over 0.01 eV. That was Ni in TiN, by 0.06, which can leave its site in several directions. A metal's expansion is an estimate, corrected by the finer mesh's stress and a guessed stiffness, and can differ by 0.05 Å from its relaxed structure's.", "segregation_energy_on_the_site_nearest_the_fault's_middle_eV": {"r2SCAN": -0.377, "PBEsol": -0.255, "RPBE": -0.308}, "agreement": "The methods agree on the sign. They span 0.122, or 39% of their mean size.", "sites": [{"height_ang": -1.29, "segregation_energy_eV": {"r2SCAN": -0.377, "PBEsol": -0.255, "RPBE": -0.308}, "r2SCAN": {"without_the_guest": {"stacking": "cubic", "neighbours_ang": "6 Zr at 3.195, 6 Zr at 3.245"}, "neighbours_ang": "2 Zr at 3.158, 3 Zr at 3.166, 1 Zr at 3.169, 4 Zr at 3.199, 2 Zr at 3.202", "move_off_the_site_ang": 0.02, "segregation_on_the_coarser_mesh_eV": -0.461}}, {"height_ang": -3.88, "segregation_energy_eV": {"r2SCAN": -0.225, "PBEsol": -0.136, "RPBE": -0.173}, "r2SCAN": {"without_the_guest": {"stacking": "hexagonal", "neighbours_ang": "6 Zr at 3.195, 6 Zr at 3.245"}, "neighbours_ang": "3 Zr at 3.156, 3 Zr at 3.168, 6 Zr at 3.226", "move_off_the_site_ang": 0.02, "segregation_on_the_coarser_mesh_eV": -0.282}}, {"height_ang": -9.04, "segregation_energy_eV": {"r2SCAN": 0.02}, "r2SCAN": {"without_the_guest": {"stacking": "hexagonal", "neighbours_ang": "6 Zr at 3.185, 6 Zr at 3.245"}, "neighbours_ang": "6 Zr at 3.150, 6 Zr at 3.209", "move_off_the_site_ang": 0.01, "segregation_on_the_coarser_mesh_eV": 0.008}}, {"height_ang": -11.62, "role": "the reference", "stands_at_eV": 0.0, "r2SCAN": {"without_the_guest": {"stacking": "hexagonal", "neighbours_ang": "6 Zr at 3.187, 6 Zr at 3.245"}, "neighbours_ang": "6 Zr at 3.154, 6 Zr at 3.208", "move_off_the_site_ang": 0.0}}], "change_in_the_fault's_energy_for_each_percent_of_those_sites_mJ_per_m2": {"about": "It's an estimate for dilute guests spread at random, with no segregation. One part sums the energies on the 4 atomic planes of Zr nearest the fault, and is uncertain by about 1.4, from the reference alone. The other is from the clean fault's energies in the DFT code under biaxial strains of ±2%, as each per cent changes the lattice by −0.056%, taken as alike along all axes.", "r2SCAN": -21.6, "its_parts": {"from_the_sites": -21.2, "from_the_lattice": -0.5}}, "relaxation_volume_at_the_reference_from_the_cell's_pressure_r2SCAN_ang3": -4.0, "clean_fault_r2SCAN": {"energy_mJ_per_m2": 286, "expansion_along_the_normal_ang": 0.04, "volume_for_each_site_ang3": 23.54}, "perfect_crystal_r2SCAN": {"space_group": "P6_3/mmc (194)", "unstrained_cell_to_which_the_indices_refer": {"a_ang": 3.245, "b_ang": 3.245, "c_ang": 5.155, "alpha": 90.0, "beta": 90.0, "gamma": 120.0}, "bulk_modulus_at_fixed_shape_and_sites_GPa": 95}, "structures_r2SCAN": {"about": "The atoms are those nearest the guest, in Å from it, with z along the fault's normal.", "cell_ang": [[9.734, -5.62, 0.0], [0.0, 11.24, 0.0], [-1.622, -0.937, 25.819]], "at_a_height_of_-1.29_ang": ["Sn 0.000 0.000 0.000", "Zr 0.007 -1.855 2.556", "Zr -1.603 0.934 2.556", "Zr 1.617 0.933 2.555", "Zr 1.584 -0.918 -2.584", "Zr -0.003 1.831 -2.584", "Zr -1.590 -0.918 -2.583", "Zr 1.600 2.768 -0.022", "Zr 3.197 0.002 -0.022", "Zr -1.598 -2.773 -0.020", "Zr -3.200 0.003 -0.020", "Zr 1.596 -2.776 -0.022", "Zr -1.606 2.770 -0.022", "Zr -3.284 -1.896 2.604", "Zr 3.298 -1.895 2.602", "Zr 0.008 3.804 2.602", "Zr 3.285 1.897 -2.639", "Zr -0.001 -3.793 -2.641", "Zr -3.285 1.895 -2.641", "Zr 0.002 0.001 -5.161", "Zr -1.611 -0.930 5.153", "Zr 1.625 -0.931 5.152", "Zr 0.006 1.873 5.152", "Zr -1.622 -4.657 2.558", "Zr -4.844 0.924 2.558", "Zr 1.639 -4.657 2.559", "Zr -3.213 3.747 2.559", "Zr 4.842 -0.934 -2.602", "Zr 1.612 4.660 -2.602", "Zr 3.227 -3.731 -2.603"], "at_the_reference": ["Sn 0.000 0.000 0.000", "Zr 1.591 -0.919 -2.563", "Zr 0.000 1.837 -2.563", "Zr -1.592 -0.919 -2.563", "Zr 1.591 -0.920 2.563", "Zr -0.001 1.838 2.563", "Zr -1.595 -0.921 2.562", "Zr 1.636 2.758 -0.002", "Zr 3.207 0.038 -0.002", "Zr -1.571 -2.797 -0.002", "Zr 1.571 -2.797 -0.001", "Zr -3.207 0.038 -0.002", "Zr -1.637 2.759 -0.001", "Zr 0.000 -3.795 -2.601", "Zr -3.287 1.898 -2.601", "Zr 3.288 1.898 2.602", "Zr 3.288 1.898 -2.601", "Zr -0.001 -3.797 2.601", "Zr -3.288 1.898 2.601", "Zr -0.001 -0.001 5.125", "Zr 0.003 0.002 -5.133", "Zr 4.836 -0.917 -2.574", "Zr 1.624 4.646 -2.574", "Zr -4.837 -0.917 2.573", "Zr -3.213 -3.730 2.573", "Zr 3.211 -3.731 2.575", "Zr 3.211 -3.731 -2.574", "Zr -1.626 4.646 2.575", "Zr -1.625 4.646 -2.574", "Zr -4.835 -2.791 -0.002"]}, "run_times": ["r²SCAN relaxation of the perfect crystal, in the DFT code (2 atoms): 15 s on 8 vCPUs (AMD EPYC).", "r²SCAN relaxation of a fault, with single points of it and of the perfect crystal, in the DFT code (10 atoms): 122 s on 16 vCPUs (AMD EPYC).", "a search of a guest's sites and forms on the learned potential PET-MAD (120 atoms): 20 s on 16 vCPUs (AMD EPYC).", "r²SCAN runs of the wide cell without a guest, in the DFT code, 2 runs (120 atoms): 61 to 317 s each on 16 vCPUs (AMD EPYC, AMD EPYC 9755).", "r²SCAN relaxation and single point of a guest at one site, in the DFT code, 4 runs (120 atoms): 1,193 to 1,336 s each on 16 vCPUs (AMD EPYC 9755, Intel Xeon).", "PBEsol search for the perfect crystal's volume, in the DFT code (2 atoms): 27 s on 8 vCPUs (Intel Xeon).", "PBEsol single points on r²SCAN's structures, in the DFT code, 3 runs (120 atoms): 339 to 662 s each on 16 vCPUs (AMD EPYC, Intel Xeon).", "RPBE search for the perfect crystal's volume, in the DFT code (2 atoms): 25 s on 8 vCPUs (Intel Xeon).", "RPBE single points on r²SCAN's structures, in the DFT code, 3 runs (120 atoms): 499 to 1,462 s each on 16 vCPUs (AMD EPYC, Intel Xeon, Intel Xeon 6975P-C)."]}